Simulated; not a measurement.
{"formula": "HfInBi2", "space_group": "R-3m", "property": "orbital make-up of the electronic states", "method": {"name": "r²SCAN+rVV10, with Löwdin's projections of the states", "program": "our DFT code", "known_error": "In our tests on 61 crystals, our DFT code and VASP agreed within 0.05 eV on a centre and 1 point on a share nine times in ten, but another choice of orbitals often changes a share by 10 to 60% of itself, and typically moves a centre by 0.1 eV, or by 0.3 for an early metal's d and 0.7 for a metal's p."}, "notes": ["Our DFT code projects the states on free atoms' orbitals, made orthogonal by Löwdin's method, and our own script averages over energy, so counts and shares are approximate.", "A shell's centre is the mean energy of the middle 80% of its filled states, over all its element's atoms, and its marks are the means around their 10% and 90% points. Its count includes its share of the bonds, so a formally empty shell has one too.", "Energies are from the Fermi level, and states are counted down to −17 eV. A shell may have gaps between its marks, so its centre is a mean and needn't be a level. Weight in a distant band can pull a mark far out, and the centre too.", "Densities of states are of both spins, and are converged to about 5%, except beside narrow peaks and in dips. Those at the Fermi level are averaged over about 0.1 eV, so beside a steep edge they take in its tail.", "The rest of the states lies in shells that aren't named, such as most elements' outer s, or in no orbital, as between the atoms. Most metals' empty p shells aren't projected on, so their neighbours' counts and shares take in part of that weight.", "These states are calculated without spin–orbit coupling, which would split Bi 6p, Hf 5d and In 5p."], "values": {"filled_shells": {"Hf 5d": {"electrons_per_atom": 3.1, "centre_eV": -1.99, "lower_mark_eV": -6.6, "upper_mark_eV": -0.5}, "In 5s": {"electrons_per_atom": 1.4, "centre_eV": -4.54, "lower_mark_eV": -7.3, "upper_mark_eV": -1.0}, "In 5p": {"electrons_per_atom": 1.6, "centre_eV": -3.14, "lower_mark_eV": -8.1, "upper_mark_eV": -0.6}, "Bi 6s": {"electrons_per_atom": 1.8, "centre_eV": -11.13, "lower_mark_eV": -13.1, "upper_mark_eV": -5.8}, "Bi 6p": {"electrons_per_atom": 3.2, "centre_eV": -3.21, "lower_mark_eV": -6.8, "upper_mark_eV": -1.0}}, "states_at_the_fermi_level_per_eV_per_atom": 0.35, "mean_states_per_eV_per_atom_in_ranges_from_the_fermi_level": {"−1.5 to 0 eV": 0.59, "−0.3 to 0 eV": 0.37, "0 to 0.3 eV": 0.41, "0 to 1.5 eV": 0.67}, "shares_at_the_fermi_level_percent": {"Hf 5d": 35, "Bi 6p": 33, "In 5p": 16, "In 5s": 9, "Bi 6s": 2, "the rest": 4}, "states_at_the_fermi_level_per_eV_per_atom_of_its_element": {"Hf 5d": 0.49, "In 5s": 0.12, "In 5p": 0.22, "Bi 6s": 0.016, "Bi 6p": 0.23}}, "structure": {"cell": {"a": 3.359, "c": 34.67}, "sites": [["Hf", "3a", 0, 0, 0], ["In", "3b", 0, 0, 0.5], ["Bi", "6c", 0, 0, 0.4033]], "relaxed_in": "r²SCAN+rVV10", "starting_structure": "a calculated one from the Alexandria database"}, "ground_state": {"method": "r²SCAN+rVV10", "program": "our DFT code", "energy_above_hull_meV_per_atom": 145, "magnetic_order": "none"}, "notes_on_the_results": {"notes": ["Within 1.5 eV of the Fermi level the density of states, per eV and atom and averaged over about 0.1 eV, is highest (0.93) at +1.35 eV. Within 1.5 eV of the Fermi level it is lowest (0.35) at the Fermi level."]}, "run_times": {"this_property": ["Our DFT code, r²SCAN+rVV10 single point with density of states (4 atoms, 12×12×12 k-mesh, 23×23×23 k-mesh for the density of states): 50 s on 16 vCPUs (Intel Xeon)."]}}